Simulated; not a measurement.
{"formula": "BaGa2GeSe6", "space_group": "P1", "property": "lattice thermal conductivity", "of": {"temperature_K": 600}, "method": {"name": "the phonons' Boltzmann equation with three-phonon, four-phonon and isotope scattering, and wave-like tunnelling between branches, on forces from r²SCAN+rVV10", "program": "The DFT code, phono3py 4.13 and FourPhonon 1.3, with our own scripts for the force constants", "known_error": "In our test of r²SCAN near 300 K on 7 crystals with such strongly damped phonons, it was typically a factor of 1.4 from the measured value, and mostly too low."}, "notes": ["The crystal is taken as perfectly ordered, and any mixing of its elements on one kind of site, as in a solid solution, would usually lower the conductivity, and greatly if their masses differ widely.", "The conductivity is a mean over directions, for the perfect lattice as it is at 0 K, whether or not that survives to this temperature.", "The force constants were fitted to the forces in 296 randomly displaced supercells, with Born charges found by perturbation theory with r²SCAN.", "The strongest bonds set the cubic forces' share, which says little of a loosely held atom.", "The carriers' medians are weighted by the heat that each mode carries, and that of the free path needn't be the product of the other two. These medians follow whichever modes still carry the heat, so more scattering can raise them.", "Branches are counted from the lowest at each wavevector.", "The phonons' mesh has 891 wavevectors, and a listed mode's share of the heat is that of all its equivalent wavevectors together. The modes nearest Γ also stand for the longer waves that the mesh misses, so their shares, and those of the lowest frequencies, depend on the mesh. The four-phonon rates are sampled at random, so the lifetime and share of a mode that is scattered mostly that way can be far off.", "Tunnelling between branches is in the conductivity, and is left out of the shares of the heat and of the medians.", "An element's sites are numbered in the order in which the structure lists them.", "Wavevectors q are in the reciprocal axes of the conventional cell.", "The remaining notes are on the crystal's structure and ground state.", "The gap in r²SCAN+rVV10 is typically 20 to 30% too narrow, by our tests."], "caution": "Some of these results are doubtful; see the notes after them.", "values": {"conductivity_W_per_m_K": 0.48, "conductivity_by_axis_W_per_m_K": {"a": 0.47, "b": 0.48, "c": 0.45}, "principal_conductivities_W_per_m_K": [0.43, 0.45, 0.54], "isotopically_pure_conductivity_W_per_m_K": 0.48, "conductivity_in_100_nm_grains_W_per_m_K": 0.44, "conductivity_by_axis_within_one_100_nm_grain_W_per_m_K": {"a": 0.43, "b": 0.44, "c": 0.42}, "frequency_below_which_heat_is_carried_in_100_nm_grains_cm-1": {"50%": 30, "90%": 114}, "percent_of_heat_by_the_lowest_three_branches_in_100_nm_grains": 74, "lattice_thermal_diffusivity_mm2_per_s": 0.31, "isochoric_heat_capacity_MJ_per_m3_K": 1.54, "heat_carriers": {"median_free_path_nm": 6.9, "median_speed_km_per_s": 1.8, "median_lifetime_ps": 3.4, "percent_of_heat_capacity_that_carries_half_the_heat": 0.7}, "frequency_below_which_heat_is_carried_cm-1": {"50%": 28, "90%": 110}, "percent_of_heat_by_frequency_cm-1": {"0 to 20": 26, "20 to 40": 46, "40 to 60": 8, "60 to 80": 5, "80 to 100": 3, "100 to 120": 5, "120 to 140": 3, "over 140": 4}, "percent_of_heat_by_branch": {"1": 26, "2": 26, "3": 25, "4": 1, "5": 1, "6": 1, "7 to 30": 20}, "modes_that_carry_the_most_heat": [{"branch": 3, "at": "q = (0, 1/9, 0)", "equivalent_wavevectors": 2, "frequency_cm-1": 21, "speed_km_per_s": 3.5, "lifetime_ps": 9.9, "percent_of_heat": 2.7}, {"branch": 3, "at": "q = (0, 0, 1/9)", "equivalent_wavevectors": 2, "frequency_cm-1": 21, "speed_km_per_s": 3.4, "lifetime_ps": 9.8, "percent_of_heat": 2.5}, {"branch": 3, "at": "q = (1/11, 0, 0)", "equivalent_wavevectors": 2, "frequency_cm-1": 17, "speed_km_per_s": 3.5, "lifetime_ps": 11, "percent_of_heat": 2.3}, {"branch": 3, "at": "q = (1/11, 0, −1/9)", "equivalent_wavevectors": 2, "frequency_cm-1": 20, "speed_km_per_s": 3.0, "lifetime_ps": 10, "percent_of_heat": 1.9}, {"branch": 3, "at": "q = (1/11, −1/9, 0)", "equivalent_wavevectors": 2, "frequency_cm-1": 24, "speed_km_per_s": 3.5, "lifetime_ps": 6.6, "percent_of_heat": 1.6}, {"branch": 2, "at": "q = (1/11, 0, −1/9)", "equivalent_wavevectors": 2, "frequency_cm-1": 15, "speed_km_per_s": 2.4, "lifetime_ps": 13, "percent_of_heat": 1.5}, {"branch": 2, "at": "q = (0, 1/9, −1/9)", "equivalent_wavevectors": 2, "frequency_cm-1": 16, "speed_km_per_s": 2.3, "lifetime_ps": 12, "percent_of_heat": 1.4}, {"branch": 2, "at": "q = (1/11, −1/9, 0)", "equivalent_wavevectors": 2, "frequency_cm-1": 14, "speed_km_per_s": 2.3, "lifetime_ps": 13, "percent_of_heat": 1.4}], "heat_capacity_weighted_anharmonic_linewidth_percent_of_frequency": 5.9, "that_linewidth_without_four_phonon_scattering_percent": 3.8, "cubic_forces_at_classical_thermal_displacements_percent_of_harmonic": 25, "four_phonon_percent_of_heat_carrying_phonons_scattering": 21, "tunnelling_percent_of_conductivity": 36}, "structure": {"cell": {"a": 6.482, "b": 6.543, "c": 6.621, "alpha": 99.33, "beta": 102.23, "gamma": 99.08}, "sites": [["Ba", "1a", 0, 0, 0], ["Ga", "1a", 0.5412, 0.394, 0.8313], ["Ga", "1a", 0.806, 0.5329, 0.4162], ["Ge", "1a", 0.389, 0.8206, 0.5576], ["Se", "1a", 0.1259, 0.5893, 0.2783], ["Se", "1a", 0.2496, 0.1347, 0.5843], ["Se", "1a", 0.4455, 0.7372, 0.8956], ["Se", "1a", 0.5755, 0.2554, 0.1467], ["Se", "1a", 0.7219, 0.881, 0.4672], ["Se", "1a", 0.8866, 0.4474, 0.7573]], "relaxed_in": "r²SCAN+rVV10", "starting_structure": "a calculated one from the Materials Project"}, "ground_state": {"method": "r²SCAN+rVV10", "program": "dft", "energy_above_hull_meV_per_atom": 0, "magnetic_order": "none"}, "notes_on_the_results": {"notes": ["The direction of the lowest principal value lies 21° from c.", "The conductivity would be 20% higher without four-phonon scattering, and unchanged in the relaxation-time approximation.", "Our own correction for the longest sound waves, which phono3py's mesh samples poorly, gives 9% of the conductivity.", "The grains' walls are taken to scatter every phonon. The conductivity in grains includes 0.17 W/(m K) of tunnelling, which was calculated again with the walls' scattering added to the modes' widths. The values by axis within one grain include tunnelling.", "Tunnelling isn't calculated again for the mean values without four-phonon scattering and with one isotope of each element, but is held at 0.17 W/(m K).", "By the fitted force constants, the lowest optical mode at Γ is 48 cm⁻¹, with 78% of its kinetic energy on Ba and 14% on Se; and the lowest mode of the waves that double the cell, at q = (0, 0, 1/2), is 28 cm⁻¹, moving the atoms mostly along a, with 47% of its kinetic energy on Se (11% on Se5 and 10% on Se3), 31% on Ba and 13% on Ga. Under 40 cm⁻¹ the fit can be off by tens of cm⁻¹, and can hide a weak instability. A mode can be low because its atoms are heavy, so these shares needn't show which atom is held most loosely.", "At 600 K its phonons are strongly damped. Heat then also shifts their frequencies, which is left out, and can change the value by a third or more.", "A separate calculation of its harmonic spectrum, by frozen waves, found no imaginary mode at its own wavevectors."]}, "run_times": {"this_property": ["Drawing of randomly displaced supercells: 2 s on 4 vCPUs (Intel Xeon).", "r²SCAN+rVV10 single point, 278 runs: from 4 s (30 atoms, 2×2×2 k-mesh) to 37 s (40 atoms, 12 k-points) on 16 vCPUs, summing to 58 min.", "r²SCAN+rVV10 single point, 22 runs: from 23 s to 46 s (both of those: 40 atoms, 4 k-points) on 4 vCPUs (Intel Xeon), summing to 11 min.", "r²SCAN DFPT permittivity and Born charges with their ground state (10 atoms, 60 k-points, further k-points of its own for the field's response): 47 s on 16 vCPUs (AMD EPYC).", "phono3py and FourPhonon, phonon Boltzmann transport with three-phonon scattering and randomly sampled four-phonon processes, after a fit of force constants to given forces (10 atoms, 891 three-phonon q-points): 9.7 min on 16 vCPUs (AMD EPYC).", "Together these used 19 vCPU-hours."]}}